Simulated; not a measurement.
{"fragment": "Al(C2H5)3Br", "formula": "AlC6H15Br", "face": "D0₂₃-ZrAl₃(110)", "about": "Part of a network of reactions for the thermal atomic layer deposition of ZrAl3 on itself. The slab was cut from the crystal at rev-vdW-DF2's lattice (a = 4.007, c = 17.296 Å), and is 8.6 Å thick, with its lowest 57% of atoms held and Al outermost. In rev-vdW-DF2 it had the lowest surface energy of 26 endings of 5 low-index faces that aren't polar, each in its smallest cell, at chemical potentials midway between those of the film's equilibria with its two neighbouring solids. In rev-vdW-DF2's tests of this slab with Cl, CO and an adatom, a finer k-mesh than the energies' moved an energy of adsorption by up to 0.03 eV (1.9%), a wider cell (where the site was the same) by 0.01 eV (0.7%), and more held layers by 0.05 eV (3.6%), where the percentages are of those energies' mean size. The film is taken to be this form of the crystal, though it may grow in another, or be amorphous.", "method": "Plane-wave PAW DFT. rev-vdW-DF2 made the structures and vibrations, from starts that learned potentials proposed, and r²SCAN+rVV10, optB88-vdW and RPBE are single points on those structures. optB88-vdW is close kin to rev-vdW-DF2, so their agreement shows little, and RPBE has no dispersion, so it binds large fragments too weakly. A star marks what is adsorbed. Each fragment is alone in its cell on a clean face, where a film that grows is crowded and rough. Energies are electronic, with no zero-point energy unless they say so. The slab is Al66Zr18, with its lowest 48 atoms held, in a cell of 1.47 nm² by 27.5 Å, with a dipole correction. Its k-mesh is 2×2 shifted for structures and 3×3 shifted for energies, which are extrapolated from a Gaussian smearing of 0.2 eV. Each energy had a search for lower electronic states. rev-vdW-DF2's also tested for a magnet, and the other methods have spin only where it found one. Free molecules and solids were relaxed in rev-vdW-DF2 too, in cells and meshes of their own, and each method has one cutoff for them and the slab. Atoms count as bonded within 1.22 times the sum of their covalent radii plus 0.1 Å, and hollows of different stacking aren't told apart. Wavenumbers are with the slab held still, so by the reduced mass the stretch of a bond to one of its atoms is too low, by up to about half where that atom is much the lighter.", "search": "The learned potential PET-MAD relaxed 112 starts, which were made by docking it at random sites. It then tried 96 changes to the lowest. Another learned potential relaxed 144 more starts. DFT relaxed 5 of the proposed structures.", "known_errors": ["Against 9 binding energies of H, O and small molecules on Ru, Rh and Ir, derived from measurements, the mean absolute error was 0.33 eV (29% of the mean size) in rev-vdW-DF2, 0.49 (43%) in r²SCAN+rVV10, 0.33 (29%) in optB88-vdW and 0.29 (25%) in RPBE. In rev-vdW-DF2, all of them were too strong. RPBE's error is mostly that of NH₃ and two alkanes, which it binds too weakly or not at all. In rev-vdW-DF2, 7 differences between them of over 0.2 eV (0.61 on average) were 25% off, and 100% had the right sign. So rev-vdW-DF2 missed our pass mark (0.2 eV and 25%, with differences under 50% off and 85% right in sign). Trends between faces are barely tested. No measured case had a halogen, a precursor or a large ligand, or was on Mo or a compound.", "In all 26 whole reactions that were checked against tabulated enthalpies (of metal halides, carbonyls and RuO₄), all four methods put the way from the gaseous precursor to the film too far uphill, by a mean 1.6 to 1.9 eV a molecule (47% to 57% of the mean size). Their spread doesn't show this error, and how it's shared among the steps is unknown.", "A random 75 early fragments were searched again, about three times as hard and from another seed. In rev-vdW-DF2 that found a state over 0.1 eV lower (3% of a mean formation energy) in 6 of them, by at most 0.8 eV. The larger ones among them had had about 50 to 65 starts on PET-MAD, where later ones have 112."], "first_starts_that_became_something_else_on_PET-MAD": {"Al(C2H5)3* + Br*": 17, "Al(C2H5)2Br* + C2H5*": 9, "Al(C2H5)2* + C2H5* + Br*": 7, "Al(C2H5)Br* + 2 C2H5*": 1, "others": 1}, "formation_energy_eV": {"reaction": "Al(solid) + HBr(g) + 6 CH4(g) → Al(C2H5)3Br* + 5 H2(g)", "rev-vdW-DF2": 1.68, "r²SCAN+rVV10": 2.01, "optB88-vdW": 1.28, "RPBE": 3.46, "range": "2.18 eV, 103% of their mean size (0.73 eV without RPBE)", "signs": "agree"}, "in_rev-vdW-DF2": {"bonded": "Br to 1 Al; C to 1 Al", "bonds_to_the_slab_Å": {"Br2–Al(s)": [2.51], "C3–Al(s)": [2.49]}, "own_bonds_Å": {"Al1–Br2": 2.6, "Al1–C3": 2.04, "C3–C6": 1.52, "Al1–C10": 1.98, "C10–C13": 1.54, "Al1–C17": 1.98, "C17–C20": 1.54}, "bader_charge_e": -0.89, "bader_charges_e": {"Al1": 2.24, "Br2": -0.82, "C3": -0.68, "C6": 0.03, "C10": -0.65, "C13": 0.03, "C17": -0.65, "C20": 0.03}, "work_function_eV": {"clean": 4.21, "with_it": 4.43}, "largest_move_of_a_slab_atom_Å": 0.11, "poses_and_their_eV_above_it_on_the_structures_mesh": [["Br to 1 Al; C to 1 Al", 0.0], ["Br to 1 Al; C to 1 Al", 0.05]], "structure_Å": "Al1 0.00 0.00 4.01; Br2 -1.49 -1.50 2.51; C3 0.97 1.02 2.53; H4 0.11 1.47 1.99; H5 1.45 0.18 1.99; C6 1.95 2.05 3.08; H7 1.44 2.79 3.71; H8 2.49 2.63 2.30; H9 2.73 1.56 3.70; C10 -1.36 1.13 4.91; H11 -2.07 0.48 5.44; H12 -0.86 1.72 5.69; C13 -2.12 2.06 3.95; H14 -1.44 2.77 3.45; H15 -2.63 1.49 3.15; H16 -2.89 2.66 4.46; C17 1.18 -1.34 4.86; H18 0.57 -2.09 5.39; H19 1.78 -0.84 5.65; C20 2.13 -2.05 3.87; H21 2.76 -2.81 4.36; H22 1.56 -2.56 3.07; H23 2.81 -1.34 3.37; Al(s) -1.06 -1.05 0.07; Al(s) 0.93 0.98 0.04"}, "run_times": ["a search for a fragment's poses with the learned potential PET-MAD (107 atoms): 1,469 s on 16 vCPUs (AMD EPYC).", "relaxations with a learned potential, and not DFT (107 atoms): 37 s on one shared H100.", "rev-vdW-DF2 relaxation of a slab, 6 runs (84 to 107 atoms): 34 to 771 s each on 16 vCPUs (AMD EPYC, Intel Xeon).", "rev-vdW-DF2 single point on a slab, with a search for lower electronic states, 3 runs (84 to 107 atoms): 20 to 343 s each on 16 vCPUs (AMD EPYC).", "r²SCAN+rVV10 single point on a slab, with a search for lower electronic states, 2 runs (84 to 107 atoms): 112 to 192 s each on 16 vCPUs (AMD EPYC).", "optB88-vdW single point on a slab, with a search for lower electronic states, 2 runs (84 to 107 atoms): 71 to 693 s each on 16 vCPUs (AMD EPYC, Intel Xeon).", "RPBE single point on a slab, with a search for lower electronic states, 2 runs (84 to 107 atoms): 30 to 47 s each on 16 vCPUs (AMD EPYC, Intel Xeon).", "rev-vdW-DF2 force constants of an adsorbate by finite differences in the DFT code, 4 runs (107 atoms): 363 to 1,251 s each on 16 vCPUs (AMD EPYC, Intel Xeon)."]}